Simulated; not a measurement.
{"step": "Ru(Me-amd)2(CO)2* + H* → Ru(Me-amd)(CO)2* + HMe-amd*", "abbreviations": {"HMe-amd": "N,N'-dimethylacetamidine, C4H10N2", "Me-amd": "N,N'-dimethylacetamidinate, C4H9N2"}, "face": "Ru(10-11)", "about": "Part of a network of reactions for the thermal atomic layer deposition of Ru on itself. The slab was cut from the crystal at rev-vdW-DF2's lattice (a = 2.711, c = 4.276 Å), and is 6.5 Å thick, with its lowest 50% of atoms held. In rev-vdW-DF2 its surface energy is 10% above that of the lowest face that was tried, (0001). In rev-vdW-DF2's tests of this slab with Cl, CO and an adatom, a finer k-mesh than the energies' moved an energy of adsorption by up to 0.02 eV (1.0%), a wider cell (where the site was the same) by 0.008 eV (0.4%), and more held layers by 0.09 eV (4.8%), where the percentages are of those energies' mean size.", "method": "Plane-wave PAW DFT in our DFT code. rev-vdW-DF2 made the structures and vibrations, from starts that learned potentials proposed, and r²SCAN+rVV10, optB88-vdW and RPBE are single points on those structures. optB88-vdW is close kin to rev-vdW-DF2, so their agreement shows little, and RPBE has no dispersion, so it binds large fragments too weakly. A star marks what is adsorbed. Each fragment is alone in its cell on a clean face, where a film that grows is crowded and rough. Energies are electronic, with no zero-point energy unless they say so. The slab is Ru96, with its lowest 48 atoms held, in a cell of 1.59 nm² by 25 Å, with a dipole correction. Its k-mesh is 2×2 shifted for structures and 2×2 shifted for energies, which are extrapolated from a Gaussian smearing of 0.2 eV. Each energy had a search for lower electronic states. rev-vdW-DF2's also tested for a magnet, and the other methods have spin only where it found one. Wavenumbers are with the slab held still, so by the reduced mass the stretch of a bond to one of its atoms is too low, by up to about half where that atom is much the lighter. Reactants and products are each at their lowest found, and apart, from runs that aren't among those timed here. For a metal complex that any cycle doses, a whole silane, H2, O2, O3 and N2O, that is only among the forms in which it lands from the gas. Atoms count as bonded within 1.22 times the sum of their covalent radii plus 0.1 Å, and hollows of different stacking aren't told apart.", "search": "The learned potential PET-MAD began 64 scans, and refined the lowest, which it also tried at 24 other places. Another learned potential climbed from 32 copies of the lowest tops. DFT tried 2 of the lowest paths, and a lower one may exist. Moves between sites and conformers are taken to be faster than the step. One calculator jumped between all these structures, which is the likely cause of any warning on its trajectory's energy.", "known_errors": ["Against 15 barriers of small molecules on Ru, Rh, Ir and NiAl, derived from measurements (three are those of functionals that match molecular beams, one of them RPBE), the mean absolute error was 0.41 eV (46% of the mean size) in rev-vdW-DF2, 0.50 (55%) in r²SCAN+rVV10, 0.35 (39%) in optB88-vdW and 0.16 (18%) in RPBE. On average rev-vdW-DF2 put the 7 from the gas 0.56 eV (77%) too low, the 5 splittings on the surface 0.29 eV (31%) too low and the 3 recombinations 0.28 eV (22%) too high. In rev-vdW-DF2, 29 differences between them of over 0.2 eV (0.87 on average) were 58% off, and 86% had the right sign. So rev-vdW-DF2 missed our pass mark (0.2 eV and 25%, with differences under 50% off and 85% right in sign). RPBE met it. Trends between faces are barely tested. No measured case had a halogen, a precursor or a large ligand, or was on Mo or a silicide.", "In all 26 whole reactions that were checked against tabulated enthalpies (of metal halides, carbonyls and RuO₄), all four methods put the way from the gaseous precursor to the film too far uphill, by a mean 1.6 to 1.9 eV a molecule (47% to 57% of the mean size). Their spread doesn't show this error, and how it's shared among the steps is unknown.", "A random 162 steps were searched again on PET-MAD alone, about three times as hard and from another seed. In rev-vdW-DF2 its top was over 0.1 eV lower (about 14% of a typical barrier) in 24, and that much higher in 11. Only 10 of the lower ones were converged saddles that lead to the products, and those were at most 0.5 eV lower.", "As a test of the program alone, VASP made r²SCAN+rVV10 single points on the same structures for 1099 steps of smaller fragments without spin. Its barriers differed from our DFT code's by a mean 0.004 eV (0.6% of their mean size), and by at most 0.03."], "outcome": "The top is a saddle that was converged on DFT's forces, with a negative curvature along its mode. DFT relaxations from its two sides gave the structures before and after it. Those could stop at 0.05 eV/Å, so either may be a shelf and no true minimum. It's the highest point of a path of several stages, not all of which DFT followed.", "reaction_energy_eV": {"rev-vdW-DF2": -0.75, "r²SCAN+rVV10": -0.71, "optB88-vdW": -0.69, "RPBE": -1.07, "range": "0.38 eV, 47% of their mean size (0.06 eV without RPBE)", "signs": "agree"}, "in_rev-vdW-DF2": {"apart": {"Ru(Me-amd)2(CO)2*": "Ru to 4 Ru; N to 1 Ru (×3); C to 1 Ru (×2); N to 2 Ru", "H*": "H to 3 Ru", "Ru(Me-amd)(CO)2*": "Ru to 4 Ru; N to 1 Ru (×2); C to 1 Ru (×3)", "HMe-amd*": "N to 2 Ru; C to 1 Ru; N to 1 Ru"}, "along_the_path": {"before": {"eV_against_the_top_on_the_structures_mesh": -1.16, "parting_Ru1–N6_Å": 2.23, "forming_N6–H36_Å": 2.64, "bonded": "Ru to 2 Ru; N to 1 Ru (×4); C to 1 Ru; C to 2 Ru; O to 1 Ru; H to 2 Ru"}, "top": {"eV_against_the_top_on_the_structures_mesh": 0.0, "parting_Ru1–N6_Å": 2.38, "forming_N6–H36_Å": 1.35, "bonded": "Ru to 2 Ru; N to 1 Ru (×4); C to 1 Ru; C to 2 Ru; O to 1 Ru; H to 1 Ru"}, "after": {"eV_against_the_top_on_the_structures_mesh": -0.4, "parting_Ru1–N6_Å": 2.29, "forming_N6–H36_Å": 1.06, "bonded": "Ru to 2 Ru; N to 1 Ru (×3); C to 1 Ru; C to 2 Ru; O to 1 Ru"}}, "at_the_top": {"bonds_to_the_slab_Å": {"Ru1–Ru(s)": [2.71, 2.72], "N6–Ru(s)": [2.47], "N12–Ru(s)": [2.11], "N21–Ru(s)": [2.09], "C22–Ru(s)": [2.19], "N27–Ru(s)": [2.08], "C34–Ru(s)": [2.21, 2.38], "O35–Ru(s)": [2.2], "H36–Ru(s)": [1.84]}, "own_bonds_Å": {"Ru1–N6": 2.38, "C2–N6": 1.48, "N6–C7": 1.41, "C7–C8": 1.5, "C7–N12": 1.31, "N12–C13": 1.47, "Ru1–N21": 2.2, "C17–N21": 1.46, "N21–C22": 1.45, "C22–C23": 1.51, "Ru1–N27": 2.08, "C22–N27": 1.41, "N27–C28": 1.46, "Ru1–C32": 1.88, "C32–O33": 1.17, "Ru1–C34": 1.93, "C34–O35": 1.23, "N6–H36": 1.35}, "bader_charge_e": -0.8, "bader_charges_e": {"Ru1": 0.83, "C2": 0.3, "N6": -0.99, "C7": 0.94, "C8": 0.02, "N12": -1.11, "C13": 0.3, "C17": 0.32, "N21": -0.98, "C22": 0.55, "C23": 0.02, "N27": -0.99, "C28": 0.33, "C32": 0.83, "O33": -1.14, "C34": 0.54, "O35": -1.11}, "work_function_eV": {"clean": 5.2, "with_it": 4.05}, "d_band_centre_of_the_bonded_atoms_when_clean_eV": -1.37, "largest_move_of_a_slab_atom_Å": 0.19, "wavenumbers_cm-1": "1137i 48 57 63 76 90 108 110 114 116 137 144 155 161 170 178 198 211 215 223 238 251 260 263 268 281 290 332 337 343 350 368 378 403 437 452 465 475 505 512 513 535 542 549 586 605 726 762 850 876 937 990 1003 1003 1021 1069 1069 1079 1083 1087 1088 1102 1114 1116 1123 1188 1243 1286 1332 1347 1352 1375 1377 1383 1386 1391 1403 1405 1414 1416 1416 1421 1425 1430 1434 1438 1452 1510 1528 1905 2830 2833 2890 2902 2914 2928 2943 2952 2970 2978 2991 3002 3005 3007 3032 3035 3096 3108"}}, "notes": ["Whatever has over nine atoms other than H is in a wider cell than the rest. Each energy is taken against its own cell's clean slab."], "run_times": ["a search for a fragment's poses with the learned potential PET-MAD (131 atoms): 1,609 s on 16 vCPUs (AMD EPYC).", "a search for a step's saddles with the learned potential PET-MAD (132 atoms): 6,434 s on 16 vCPUs (AMD EPYC).", "rev-vdW-DF2 search for a saddle and its ends in our DFT code, with the learned potential PET-MAD choosing the steps (132 atoms): 7,373 s on 16 vCPUs (AMD EPYC).", "rev-vdW-DF2 relaxation of a slab in our DFT code (96 atoms): 107 s on 16 vCPUs (Intel Xeon).", "rev-vdW-DF2 single point on a slab in our DFT code, with a search for lower electronic states, 3 runs (96 to 132 atoms): 45 to 2,797 s each on 16 vCPUs (AMD EPYC, Intel Xeon).", "r²SCAN+rVV10 single point on a slab in our DFT code, with a search for lower electronic states, 2 runs (96 to 132 atoms): 296 to 422 s each on 16 vCPUs (Intel Xeon).", "optB88-vdW single point on a slab in our DFT code, with a search for lower electronic states, 2 runs (96 to 132 atoms): 58 to 202 s each on 16 vCPUs (AMD EPYC, Intel Xeon).", "RPBE single point on a slab in our DFT code, with a search for lower electronic states, 2 runs (96 to 132 atoms): 39 to 77 s each on 16 vCPUs (AMD EPYC).", "searches for saddles and their ends with a learned potential, and not DFT (132 atoms): 32 s on one shared H100.", "rev-vdW-DF2 force constants of an adsorbate by finite differences in our DFT code, 6 runs (132 atoms): 1,090 to 3,486 s each on 16 vCPUs (AMD EPYC, Intel Xeon)."]}